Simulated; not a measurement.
{"formula": "CaAs2O6", "space_group": "P-31m", "property": "point defect", "of": {"defect": "interstitial H"}, "method": {"name": "r²SCAN supercell at one k-point, searched from several starting structures in PBEsol, corrected for its size, and set against HSE06's band edges", "program": "VASP 6.6.1, with our DFT code for the band edges and the permittivity, and pydefect 0.10.1 for the correction", "known_error": "This sort of defect wasn't checked systematically, but donors' levels deeper than 0.1 eV were 0.4 eV from measured ones on average, and anion vacancies' 0.6 eV; formation energies were 0.5 eV off for Schottky and Frenkel pairs, nearly all in halides, and a like calculation of neutral oxygen vacancies was 0.8 eV off."}, "notes": ["Charges from +1 to −1 were calculated, in a supercell of 72 atoms whose images lie 9.7 Å apart. There, at one mean-value k-point, away from Γ, VASP relaxed ten defect structures with PBEsol, and then, with r²SCAN, the best at each charge that the defect held. A relaxation stops, often at its first step in the second functional, once it is predicted to gain under 4 meV more in the first or 8 meV in the second, and that gain is counted. One that runs out of steps may have up to 50 meV left. The size correction (after Kumagai and Oba) uses a static permittivity of 7.0 to 11.1 by axis.", "Only its likeliest places were calculated, so a lower one may have been missed. Only the nearest neighbours are listed, so longer bonds may be left out. HSE06 often makes so wide a gap too narrow, by a few tenths of an eV or, in the widest, by over 2 eV, so levels may lie further from one edge or both than is given, and one just inside the true gap may be missed. The edges' error also passes into the formation energies of charged states, and of those with a shallow or localised carrier.", "The remaining notes are on the crystal's structure and ground state.", "The gap in r²SCAN is typically 20 to 30% too narrow, by our tests."], "values": {"host_band_gap_eV": 5.71, "stable_charges": [1, -1], "further_charges_may_be_stable": true, "transition_levels": [{"charges": "+1/-1", "above_valence_band_eV": 4.75, "below_conduction_band_eV": 0.96}], "formation_energy_with_fermi_level_at_valence_band_top_eV": {"+1": -2.43, "0": 2.42, "-1": 7.06}, "formation_energy_with_fermi_level_in_mid_gap_eV": 0.43, "growth_for_these_energies": {"favours_the_defect": "most", "chemical_potentials_from_elements_at_0_K_eV": {"H": -0.71}, "in_equilibrium_with": ["H₂ gas at 1000 K and 1 bar"]}, "capture_of_a_carrier": {"charge_before": -1, "captures": "hole", "zero_phonon_line_eV": 4.64, "relaxation_energy_eV": 1.35, "mean_phonon_energy_meV": 63, "huang_rhys_factor": 21.5, "classical_barrier_to_nonradiative_capture_eV": 2.01, "emission_peak_if_radiative_eV": 3.29, "emission_width_at_300_K_eV": 0.75}}, "structure": {"cell": {"a": 4.841, "c": 5.098}, "sites": [["Ca", "1a", 0, 0, 0], ["As", "2d", "1/3", "2/3", 0.5], ["O", "6k", 0.3769, 0, 0.2981]], "relaxed_in": "r²SCAN", "starting_structure": "a calculated one from the Materials Project"}, "ground_state": {"method": "r²SCAN", "program": "our DFT code", "energy_above_hull_meV_per_atom": 0, "magnetic_order": "none"}, "notes_on_the_results": {"notes": ["Aligned by the mean electrostatic potential, HSE06's valence-band top lies 0.85 eV below r²SCAN's, and its conduction-band bottom 0.41 eV above r²SCAN's, whose gap is 4.45 eV with the supercell's settings. Unless it is said below, a deep level stays put while those edges move, so its depth changes by that edge's shift.", "The level (+1/−1) takes more than one electron at once, but there the charge 0 lies 0.10 eV higher, so near that a negative U isn't shown.", "At a charge of +1, it has 1 O at 1.00 Å. At a charge of −1, it has 1 O at 0.99 Å.", "At a charge of −1 the defect can capture a hole from the valence-band top, which frees 4.64 eV. The atoms then move, by 2.8 amu^½ Å in mass-weighted distance, and give 1.35 eV to phonons, so the emission peaks at 3.29 eV. Of that relaxation, 0.35 eV is the correction for the cell's size, mostly for the ions' polarisation beyond it. The motion and its forces are only those within the cell. By the forces that set off that motion, the phonons' mean energy is 63 meV, and so the Huang–Rhys factor is 22. That makes the band 0.69 eV wide at half its height in the cold, and 0.75 eV at 300 K. The two states' parabolas cross 2.0 eV up, which is the classical barrier to capture without light. Any error in HSE06's gap passes into these energies. This capture is at the level (0/−1), 4.64 eV above the valence-band top and 1.07 eV below the conduction-band bottom. That isn't among the levels above, since the state at a charge of 0 misses being stable by 0.10 eV where it comes nearest. In that state, with one unpaired electron and 62% of the atoms' spin on one As and two O, it has 1 O at 0.99 Å. Stiff modes rule the phonons' mean energy, so the Huang–Rhys factor is a lower bound. The hole is taken from its band's edge, though by this method it first traps itself in this crystal, by 0.88 eV, which would lower the zero-phonon line by as much. In our tests in GaN, this method's emission peaks were 0.15 to 0.9 eV too low.", "H is bonded at −1 as it is at +1, so it isn't a hydride there, and the two electrons are on the host.", "H₂ is taken as no richer than at 1000 K and 1 bar, and all else is at 0 K. Steam and hydrogen's other gaseous compounds are counted only as solids at 0 K, so in a crystal that hydrogen reduces easily the true formation energy is higher. With the Fermi level less than 2.43 eV above the valence-band top its energy is below zero, so it would form until it had pushed the Fermi level back."]}, "run_times": {"this_property": ["Our DFT code, r²SCAN single point (9 atoms, 5×5×5 k-mesh): 6 s on 4 vCPUs (AMD EPYC).", "Our DFT code, HSE06 single point with band energies (9 atoms, 4×4×4 k-mesh, bands at 4 k-points): 21 s on 16 vCPUs (AMD EPYC).", "Our DFT code, r²SCAN single point with band energies (9 atoms, 6×6×6 k-mesh, bands at 4 k-points): 7 s on 4 vCPUs (AMD EPYC).", "Our DFT code, r²SCAN DFPT Γ-point phonons, permittivity and Born charges with their ground state (9 atoms, 5×5×5 k-mesh, further k-points of its own for the field's response): 11 s on 16 vCPUs (AMD EPYC).", "pydefect, finite-size charge corrections, 11 runs: 2 to 3 s each on 4 vCPUs, summing to 23 s.", "Its runs, timed or not, include those on the perfect crystal, and any on an element, but not those behind its hull of competing phases."]}}